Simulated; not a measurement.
{"formula": "Y2Pd6Ge", "space_group": "P-3m1", "property": "plasma frequency and Fermi velocity", "method": {"name": "r²SCAN", "program": "The DFT code and BoltzTraP2 26.3.1", "known_error": "In our tests on 28 metals, its plasma frequencies missed the measured ones by 13% in the median and were mostly too high, most of all in the magnets Fe and FeSn, at 1.7 and 2.6 times the measured."}, "notes": ["BoltzTraP2 interpolated the bands from 394 irreducible k-points. The sums over the Fermi surface are at 300 K, without spin–orbit coupling. The plasma frequency is Drude's, unscreened. All electrons are taken to have one mean free path λ, which isn't calculated. Correlations that make electrons heavier are left out."], "structure": {"cell": {"a": 5.678, "c": 5.728}, "sites": [["Y", "2d", "1/3", "2/3", 0.1762], ["Pd", "6i", 0.1731, 0.8269, 0.6925], ["Ge", "1a", 0, 0, 0]], "relaxed_in": "r²SCAN", "starting_structure": "a calculated one from the Alexandria database"}, "values": {"plasma_frequency_eV": 4.28, "rms_fermi_velocity_1e5_m_per_s": 5.63, "resistivity_times_mean_free_path_1e-16_ohm_m2": 16.8, "lowest_plasma_frequency_eV": 3.04, "highest_plasma_frequency_eV": 6.04, "resistivity_times_mean_free_path_along_best_axis_1e-16_ohm_m2": 8.67, "resistivity_times_mean_free_path_along_worst_axis_1e-16_ohm_m2": 31.8}, "ground_state": {"method": "r²SCAN", "program": "dft", "energy_above_hull_meV_per_atom": 35, "magnetic_order": "none"}, "notes_on_the_results": {"notes": ["The plasma frequency is 3.04 eV in the ab plane and 6.04 along c, with a root mean square of 4.28. On their own k-mesh, these sums have 0.39 states per eV and atom at the Fermi level.", "The resistivity times λ is 31.8 × 10⁻¹⁶ Ω m² in the ab plane and 8.67 along c, with a harmonic mean of 16.8."]}, "run_times": {"this_property": ["r²SCAN single point with band energies (9 atoms, 336 k-points, bands at 62 k-points): 17 s on 4 vCPUs (AMD EPYC).", "r²SCAN single point with band energies, 4 runs (9 atoms, 336 k-points): from 10 s (bands at 162 k-points) to 20 s (bands at 320 k-points) on 16 vCPUs (AMD EPYC), summing to 65 s.", "BoltzTraP2, band interpolation and Boltzmann transport, 3 runs (9 atoms, 4 bands): from 5 s (62 irreducible k-points) to 5 s (394 irreducible k-points) on 4 vCPUs (AMD EPYC), summing to 15 s.", "Together these used 19 vCPU-minutes."]}}